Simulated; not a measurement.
{"formula": "Ni3Pd4Cu", "space_group": "C2/m", "property": "magnetic ground state among collinear orders", "method": {"name": "r²SCAN", "program": "dft", "known_error": "On metals of V to Ni other than oxides and halides in our tests, it told rightly whether a magnet has a net moment or is an antiferromagnet in 82 of 96, made strong magnets' net moments 14% too large on average, and gave moments to 13 of 22 that have no magnetic order. Its competing phases and elements may have used any of our builds. Put on one zero, their energies agreed within 0.13 meV per atom in nine of ten, but about one magnetic run in fifty ended in another state."}, "notes": ["The moments are spins alone, and a site's is that within a sphere whose radius is about 0.4 of its atom's shortest bond.", "A label such as Ni1 counts that element's sites, in the structure's order.", "Moments that are too large can reverse the polarisation's sign, as they do in iron.", "In our tests r²SCAN made most magnetic metals' net moments too large, a few by over half. A weak moment can be several times too large, and even a large one may not be real."], "caution": "Some of these results are doubtful; see the notes after them.", "values": {"magnetic_order": "ferromagnetic", "kind_of_order_is_decided_in_this_method": true, "net_moment_μB_per_formula_unit": 3.98, "magnetisation_T": 0.44, "site_moments_μB": {"Ni1": 1.05, "Ni2": 1.04, "Pd1": 0.28, "Pd2": 0.26}, "spin_polarisation_at_fermi_level_percent": -64, "list_of_orders": [{"order": "parallel spins", "energy_meV_per_magnetic_atom": 0}, {"order": "spins opposed in none of the Ni1–Ni2 pairs at 2.71 Å, none at 3.51 Å and all of the Ni2–Ni2 pairs at 3.92 Å", "energy_meV_per_magnetic_atom": 29}, {"order": "spins opposed in none of the Ni1–Ni2 pairs at 2.71 Å, all at 3.51 Å and none of the Ni2–Ni2 pairs at 3.92 Å", "energy_meV_per_magnetic_atom": 44}, {"order": "spins opposed in all of the Ni1–Ni2 pairs at 2.71 Å, all at 3.51 Å and none of the Ni2–Ni2 pairs at 3.92 Å", "energy_meV_per_magnetic_atom": 46}]}, "structure": {"cell": {"a": 8.022, "b": 3.849, "c": 7.71, "beta": 118.48}, "sites": [["Ni", "2a", 0, 0, 0], ["Ni", "4i", 0.4995, 0, 0.7526], ["Pd", "4i", 0.2481, 0, 0.875], ["Pd", "4i", 0.2509, 0, 0.3745], ["Cu", "2c", 0, 0, 0.5]], "relaxed_in": "r²SCAN", "starting_structure": "a calculated one from the Alexandria database"}, "ground_state": {"method": "r²SCAN", "program": "dft", "energy_above_hull_meV_per_atom": 43}, "notes_on_the_results": {"notes": ["By their coarse meshes of k-points, the list's energies can be several meV off.", "The polarisation is averaged over about 0.1 eV, and is negative since it favours the minority spin.", "This is the lowest state found from 14 collinear starts. The list's distances and energies, per Ni, are from rougher runs with fewer k-points, on the structure relaxed from parallel spins. With the two compared states relaxed and with the full k-points, the best other state lies 31 meV per Ni higher. The list leaves out further states, from +51 up."]}}